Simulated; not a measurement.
{"formula": "Dy3AgGeS7", "space_group": "P6_3", "property": "point defect", "of": {"defect": "N on S's site", "site": ["S", "6c", 0.1016, 0.5807, 0.6514]}, "method": {"name": "DD-RSH-CAM supercell at one k-point, with the atoms held where r²SCAN left them after a search in PBEsol, and corrected for its size", "program": "VASP 6.6.1, with our DFT code for the band gap and the permittivities, and pydefect 0.10.1 for the correction", "known_error": "Four deep acceptors' levels were 0.4 to 1.2 eV deeper than measured."}, "notes": ["Only the nearest neighbours are listed, so longer bonds may be left out.", "The remaining notes are on the crystal's structure and ground state.", "Dy is calculated as trivalent, with its 4f electrons held in the core, so their moment and levels are left out. Its PAW file is pslibrary's, regenerated with an added f projector that was set by agreement with VASP.", "r²SCAN puts Cu's and Ag's filled d levels too high, so such a compound's gap is typically 0.6 to 1.1 eV too narrow, and can close."], "caution": "Some of these results are doubtful; see the notes after them.", "values": {"host_band_gap_eV": 3.15, "stable_charges": null, "transition_levels": [{"charges": "+3/-1", "above_valence_band_eV": null, "below_conduction_band_eV": null}]}, "structure": {"cell": {"a": 9.981, "c": 5.774}, "sites": [["Ag", "2a", 0, 0, 0], ["Dy", "6c", 0.1332, 0.361, 0.3978], ["Ge", "2b", "1/3", "2/3", 0.813], ["S", "2b", "1/3", "2/3", 0.1919], ["S", "6c", 0.107, 0.275, 0.9366], ["S", "6c", 0.1016, 0.5807, 0.6514]], "relaxed_in": "r²SCAN", "starting_structure": "a guess, made by putting other elements into another crystal's structure, and relaxing or resizing it with learned potentials"}, "ground_state": {"method": "r²SCAN", "program": "our DFT code", "energy_above_hull_meV_per_atom": 10, "magnetic_order_without_4f_moments": "none"}, "notes_on_the_results": {"notes": ["Charges from +3 to −1 were calculated, in a supercell of 48 atoms whose images lie 10.0 Å apart. There, at one mean-value k-point, away from Γ, VASP relaxed 18 defect structures with PBEsol, and then, with r²SCAN, the best at each charge that the defect held. A relaxation stops, often at its first step in the second functional, once it is predicted to gain under 4 meV more in the first or 8 meV in the second, and that gain is counted. One that runs out of steps may have up to 50 meV left. The size correction (after Kumagai and Oba) uses a static permittivity of 15.8 to 16.3 by axis. Of three sites it is on the one that is lowest at a charge of −1, by 0.16 and 0.89 eV in PBEsol. Its other charges were started only there, and on another site its levels may differ.", "VASP then ran DD-RSH-CAM on four of the defect's structures and on the perfect cell, with the atoms held. Those are the states that were stable in r²SCAN or might become so, and the hybrid hasn't tested any other charge. The valence-band top is the perfect cell's highest level, moved by r²SCAN's step from its k-point to the true top, and the gap of 3.2 eV is DD-RSH-CAM's by our DFT code. The 4f electrons of Dy are held in the core, so any band edge, level or trapping that they would bring is left out. DD-RSH-CAM's share of exact exchange falls from 100% at short range to 14% at long range, which is the inverse of the crystal's electronic permittivity, and is half way between at 0.4 Å.", "As the Fermi level rises through the gap, the defect's charge seems to go from +3 to −1. (+3/−1) isn't settled: at a charge of 0, the search for a trapped hole found only one that has at most a quarter of its orbital on any one atom, and whose depth this method can't give. Whatever that state's energy, the charges +1 and −1 cross 0.48 eV above the valence-band top and 2.67 eV below the conduction-band bottom, so the acceptor level is at least that deep. The charge of +3 may not be stable at all, since the state at a charge of 0 may lie lower.", "Counting from the valence-band top, the study from r²SCAN's energies, in HSE06's gap of 2.9 eV, has (+3/−1) unsettled at 0.40 eV.", "At a charge of −1, it has 1 Ge at 1.86 Å and 3 Dy at 2.22 to 2.70 Å, where S had 1 Ge at 2.23 Å and 3 Dy at 2.78 to 3.04 Å, and one Dy atom has moved 1.0 Å towards the defect's site. At a charge of +3, it has 2 S at 1.80 Å and 2 Dy at 2.45 to 2.49 Å, where S had 1 Ge at 2.23 Å and 3 Dy at 2.78 to 3.04 Å (of which 1 Dy is now 4.44 Å away and 1 Ge is now 3.88 Å away), and lies 1.7 Å off the site, and one Ge atom has moved 1.1 Å away from the defect's site.", "At a charge of +1, DD-RSH-CAM leaves a force of 0.8 eV/Å, net of any in the perfect cell, on an atom of a localised state that misses being stable by 0.36 eV, so that state might gain up to some tenths of an eV by relaxing.", "These further numbers aren't settled. By DD-RSH-CAM's own states, at +3, +2, +1 and −1, (+3/−1) lies 0.66 eV above the valence-band top."]}, "run_times": {"this_property": ["Our DFT code, r²SCAN DFPT permittivity and Born charges with their ground state (24 atoms, 45 k-points, 288-point k-mesh for the field's response in a reduced basis): 14 min on 16 vCPUs (Intel Xeon).", "Our DFT code, RPA@r²SCAN dielectric matrix at one q-point with its ground state (24 atoms, 2 k-points, 2,078 empty bands, 150 eV screening cutoff): 3.2 min on 16 vCPUs (Intel Xeon).", "Our DFT code, DD-RSH-CAM single point (24 atoms, 36 k-points): 2.5 min on 16 vCPUs (AMD EPYC).", "Our DFT code, DD-RSH-CAM's screened stand-in single point with band energies (24 atoms, 36 k-points, bands at 4 k-points): 8.2 min on 16 vCPUs (Intel Xeon).", "Our DFT code, r²SCAN single point (24 atoms, 36 k-points): 14 s on 4 vCPUs (AMD EPYC).", "Our DFT code, HSE06 single point with band energies (24 atoms, 36 k-points, bands at 4 k-points): 11 min on 16 vCPUs (Intel Xeon).", "Our DFT code, r²SCAN single point with band energies (24 atoms, 45 k-points, bands at 4 k-points): 22 s on 4 vCPUs (AMD EPYC).", "Our DFT code, r²SCAN DFPT Γ-point phonons, permittivity and Born charges with their ground state (24 atoms, 45 k-points, 288-point k-mesh for the field's response in a reduced basis): 26 min on 16 vCPUs (Intel Xeon).", "pydefect, finite-size charge corrections, 30 runs: 1 to 3 s each on 4 vCPUs, summing to 65 s.", "Its runs, timed or not, include those on the perfect crystal, and the semilocal search for the defect's structures."]}}